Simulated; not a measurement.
{"formula": "Sc6NiBi2", "space_group": "P-62m", "property": "electric field gradients and quadrupole couplings", "method": {"name": "r²SCAN", "program": "our DFT code", "known_error": "In our tests on 74 crystals, none a known magnet or with a U, 83 quadrupole couplings lay typically 10% from the measured ones, but small ones can be far off, and in four salts with nearly degenerate d orbitals Fe's Mössbauer splittings were mostly 1.6 to 3 times too large."}, "notes": ["The gradients are for atoms at rest. Vzz is the tensor's principal value of largest size. A coupling is the size of eQVzz/h, for the isotope's tabulated quadrupole moment Q (Stone, IAEA, INDC(NDS)-0833, 2021, and for Bi arXiv:2503.19488). A site's number counts its element's sites in the structure's order. The gradients are calculated with harder PAW data than usual, which can change the gradients at elements other than Bi by about a tenth.", "Spin–orbit coupling is left out, which can move the gradients at and beside Bi. In our tests it moved some heavy elements' by next to nothing, and Bi's in Bi₂Se₃ by over half.", "The gradient at Ni is less sure than the known error says. In our repeats of gradients over 0.3 × 10²¹ V/m² that passed our other checks, our DFT code's and VASP's sizes differed by over a quarter at 17 of 48 sites of Ni and 12 of 44 of Ir, against 4% of all others.", "The gradients are those of the magnetic state, whose order, uneven filling of the orbitals or slight distortion can give a site a gradient or an asymmetry that the structure's symmetry forbids. Where it makes a site's atoms differ, the largest is given. An NQR line leaves out the hyperfine field of that order, which would split it.", "The remaining notes are on the crystal's structure and ground state.", "r²SCAN can give a metal moments that are too large, or that the real one lacks, and can choose the wrong order."], "caution": "Some of these results are doubtful; see the notes after them.", "structure": {"cell": {"a": 7.802, "c": 3.904}, "sites": [["Sc", "3f", 0.3909, 0, 0], ["Sc", "3g", 0.7684, 0, 0.5], ["Ni", "1a", 0, 0, 0], ["Bi", "2d", "1/3", "2/3", 0.5]], "relaxed_in": "r²SCAN", "starting_structure": "a calculated one from the Open Quantum Materials Database"}, "values": {"sites": {"Sc1": {"Vzz_1e21_V_per_m2": -2.03, "asymmetry": 0.67, "isotope": "45Sc", "quadrupole_coupling_size_MHz": 10.8, "highest_NQR_line_MHz": 2.21}, "Sc2": {"Vzz_1e21_V_per_m2": 1.7, "asymmetry": 0.47, "isotope": "45Sc", "quadrupole_coupling_size_MHz": 9.02, "highest_NQR_line_MHz": 1.89}, "Ni": {"Vzz_1e21_V_per_m2": 4.76, "asymmetry": 0.0, "isotope": "61Ni", "quadrupole_coupling_size_MHz": 18.7, "highest_NQR_line_MHz": 9.33}, "Bi": {"Vzz_1e21_V_per_m2": -2.98, "asymmetry": 0.0, "Vzz_axis": "along c", "isotope": "209Bi", "quadrupole_coupling_size_MHz": 30.5, "highest_NQR_line_MHz": 5.08}}}, "ground_state": {"method": "r²SCAN", "program": "our DFT code", "energy_above_hull_meV_per_atom": 9, "magnetic_order": "ferromagnetic"}, "notes_on_the_results": {"notes": ["By Löwdin's projections, Bi's p orbital along the axis of Vzz holds 1.36 electrons, and the two across it 1.38 each on average. These counts move charge from anions to cations, so they compare only between sites with like neighbours, and to about 0.03 electron. In our tests an imbalance of under 0.2 electron followed the gradient poorly.", "At Sc1, Sc2 and Ni, a coarser mesh of k-points may change the gradient by up to a quarter, or by 0.04 × 10²¹ V/m² where it is small."]}, "run_times": {"this_property": ["Our DFT code, r²SCAN single point with electric field gradients, 2 runs (9 atoms, spin-polarised, 800 eV cutoff): 1.9 min (1,024 k-points) and 4.2 min (2,541 k-points) on 16 vCPUs (AMD EPYC).", "Our DFT code, r²SCAN single point (9 atoms, 624 k-points, spin-polarised): 45 s on 16 vCPUs (AMD EPYC).", "Together these used 1.8 vCPU-hours."]}}